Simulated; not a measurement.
{"formula": "Na2FeSnF6", "space_group": "P1", "property": "relaxed structure and formation energy", "method": {"name": "r²SCAN+U (U = 2.5 eV on Fe)", "program": "dft", "known_error": "On oxides and halides with a U in our tests, it missed measured formation enthalpies by 0.03 eV per atom and volumes by 1% on average. Its competing phases and elements may have used any of our builds. Put on one zero, their energies agreed within 0.13 meV per atom in nine of ten, but about one magnetic run in fifty ended in another state."}, "notes": ["A learned potential took the relaxation's first steps, and DFT finished it. No distortion of lower symmetry was looked for, except any that an order of spins or orbitals brings, so the crystal may be unstable against one.", "The values with spin–orbit coupling rest on a further run, with no atom moved and the spins started along c. All the others leave it out.", "The hull is built from a list of measured and predicted phases of these elements, in the same method. Most of those were relaxed by a learned potential and then loosely by DFT, which in a few left the potential's cell as it was.", "The energies of the metals with a U, and of O₂, F₂ and Cl₂, each have a shift that is fitted to measured formation enthalpies.", "In our tests on fluorides of Cr and Co, the method favoured the metal's higher valence by about 0.2 eV per metal atom, which bears on the energy above the hull.", "A label such as Na1 counts that element's sites, in the structure's order.", "The formation energy is relative to bcc Na, Fe's fitted energy, grey Sn and F₂'s fitted energy.", "Our list of phases has no other structure of this formula, so none was compared.", "In our tests on five chlorides and bromides, the gap in r²SCAN with a U was up to 1.5 eV too narrow. We have tested no fluoride, whose gap may be several eV too narrow.", "r²SCAN+U can choose the wrong magnetic order, or give one to a crystal that really has none.", "With a U, an order of the d orbitals can distort a crystal far more than it really does."], "caution": "Some of these results are doubtful; see the notes after them.", "values": {"formation_energy_eV_per_atom": -2.614, "energy_above_hull_meV_per_atom": 86, "band_gap_eV": 2.86, "gap_is_direct": false, "least_direct_gap_eV": 3.05, "density_g_per_cm3": 3.96, "volume_Å3_per_atom": 14.03, "magnetic_order": "ferromagnetic", "kind_of_order_is_decided_in_this_method": false, "net_moment_μB_per_formula_unit": 4.0, "formation_energy_with_spin_orbit_eV_per_atom": -2.61, "band_gap_with_spin_orbit_eV": 2.84, "dimensions_of_bonding": 3, "is_polar": true, "nearest_neighbours_Å": {"Fe–F": 2.03, "Na–F": 2.19, "Sn–F": 2.31}, "neighbours": {"Na1": "6 F at 2.30 to 2.36 Å [NaF₆ octahedron, angles 70 to 113°]", "Na2": "6 F at 2.19 to 2.43 Å [NaF₆ octahedron, uneven bonds, angles 74 to 109°]", "Fe": "6 F at 2.03 to 2.20 Å [FeF₆ octahedron, angles 81 to 100°]", "Sn": "6 F at 2.31 to 2.44 Å [SnF₆ octahedron, angles 79 to 109°]", "F1, F2, F3, F4, F5 and F6": "1 Fe at 2.03 to 2.20 Å, 2 Na at 2.19 to 2.43 Å and 1 Sn at 2.31 to 2.44 Å"}, "shortest_distances_of_other_pairs_Å": {"Na–Fe": 3.11, "Na–Sn": 3.21, "Fe–Sn": 3.98}, "lowest_mixture_of_other_formulas": [{"formula": "Na2FeF4", "space_group": "Pbam", "share_of_atoms": 0.525, "formation_energy_eV_per_atom": -2.801, "structure_is_by_analogy": true}, {"formula": "NaSn2F5", "space_group": "P4_2/nbc", "share_of_atoms": 0.4, "formation_energy_eV_per_atom": -2.597, "structure_is_from": "the Materials Project"}, {"formula": "FeF2", "space_group": "P4_2/mnm", "share_of_atoms": 0.075, "formation_energy_eV_per_atom": -2.537, "structure_is_from": "the Materials Project"}], "energy_above_that_mixture_meV_per_atom": 86}, "structure": {"cell": {"a": 5.779, "b": 5.784, "c": 5.852, "alpha": 60.68, "beta": 61.03, "gamma": 60.22}, "sites": [["Na", "1a", 0, 0, 0], ["Na", "1a", 0.4935, 0.4889, 0.5208], ["Fe", "1a", 0.7873, 0.7859, 0.6427], ["Sn", "1a", 0.2754, 0.2688, 0.1848], ["F", "1a", 0.0482, 0.6684, 0.8486], ["F", "1a", 0.1685, 0.6165, 0.3487], ["F", "1a", 0.4185, 0.0628, 0.8529], ["F", "1a", 0.6241, 0.8525, 0.3672], ["F", "1a", 0.6508, 0.4174, 0.86], ["F", "1a", 0.8549, 0.1653, 0.3514]], "relaxed_in": "r²SCAN+U (U = 2.5 eV on Fe)", "before_relaxation": {"source": "a calculated one from the Alexandria database", "space_group": "R3", "cell": {"a": 5.831, "c": 15.297}, "sites": [["Na", "3a", 0, 0, 0], ["Na", "3a", 0, 0, 0.4939], ["Fe", "3a", 0, 0, 0.7045], ["Sn", "3a", 0, 0, 0.2129], ["F", "9b", 0.0008, 0.7218, 0.6138], ["F", "9b", 0.0391, 0.3334, 0.7725]]}}, "notes_on_the_results": {"notes": ["Another state ties with parallel spins, which are shown by convention.", "The lowest orders that were compared lie within 1 meV per magnetic atom of each other, so in this method the crystal would order only below about 10 K, if at all, unless other pairs of spins couple more strongly.", "The crystal's relaxation began in space group R3 with 10 atoms in the primitive cell, and didn't keep that symmetry.", "Through its 6 F, Na1 shares a face with 1 Fe, edges with 3 Sn, and corners with 6 Na (Na–F–Na 119 to 137°) and 3 Fe. Through its 6 F, Na2 shares a face with 1 Sn, edges with 3 Fe, and corners with 6 Na (Na–F–Na 119 to 137°) and 3 Sn. Through its 6 F, Fe shares a face with 1 Na, edges with 3 Na, and corners with 3 Na and 6 Sn. Through its 6 F, Sn shares a face with 1 Na, edges with 3 Na, and corners with 3 Na and 6 Fe.", "The magnetic order is undecided, since the lowest states are too close to rank with confidence.", "The gap depends on the order: in r²SCAN+U and on the same k-points, another state, with opposed spins and no net moment, has a gap that is 0.09 eV wider.", "Occupations of the d shells' natural orbitals, out of 1 for each spin, with U = 2.5 eV on Fe: Fe, majority 1.00 × 4, 0.99 and minority 1.00, 0.09, 0.06, 0.03 × 2.", "The electrons with a U may settle in several states, and this is the lowest that a search found in this cell. The orbitals with a U have less symmetry than the starting structure, and the atoms were free to follow.", "The band gap runs from the top of the valence bands at the zone-boundary point k = (0, 0.5, 0.5) in the minority spin to the bottom of the conduction bands at the zone-boundary point k = (0, 0, 0.5) in the other. The least direct gap within one spin lies at the zone-boundary point k = (0, 0, 0.5). Here k is in the reciprocal axes of the conventional cell."]}, "run_times": {"relaxation_and_ground_state": ["The learned potential PET-OMat, first guess at the structure, which DFT may not use (10 atoms): 8 s on 4 vCPUs (AMD EPYC).", "r²SCAN+U single point (10 atoms, 4×4×4 k-mesh, spin-polarised): 27 s on 4 vCPUs (Intel Xeon).", "r²SCAN+U search for the lowest filling of the orbitals, 3 runs (10 atoms, spin-polarised, light settings): from 2.0 min (3×3×3 k-mesh) to 4.0 min (16 k-points) on 4 vCPUs (Intel Xeon), summing to 9.0 min.", "r²SCAN+U single point, 10 runs (10 atoms): from 12 s (4×4×4 k-mesh, light settings) to 2.4 min (4×4×4 k-mesh, spin-polarised) on 4 vCPUs (Intel Xeon), summing to 7.5 min.", "r²SCAN+U single point, 8 runs (20 atoms, spin-polarised): from 16 s (32 k-points, light settings) to 99 s (180 k-points) on 16 vCPUs (Intel Xeon), summing to 3.8 min.", "r²SCAN+U relaxation, 5 runs (10 atoms, spin-polarised): from 48 s (4×4×4 k-mesh, 5 steps) to 90 s (4×4×4 k-mesh, 13 steps) on 16 vCPUs (Intel Xeon), summing to 5.6 min.", "r²SCAN+U single point with band energies, 3 runs (10 atoms, 360 k-points, spin-polarised): from 37 s (bands at 45 k-points) to 75 s (bands at 232 k-points) on 16 vCPUs (Intel Xeon), summing to 2.7 min.", "r²SCAN+U single point with band energies (10 atoms, 48 k-points, bands at 16 k-points, spin-polarised): 31 s on 4 vCPUs (Intel Xeon).", "r²SCAN+U+SOC single point with band energies (10 atoms, 48 k-points, bands at 16 k-points): 36 s on 16 vCPUs (Intel Xeon).", "Together these used 4.6 vCPU-hours."]}}